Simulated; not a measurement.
{"material": "amorphous TaYO₄ on GaN", "family": "amorphous insulators on GaN and silicon carbide", "design": {"channel": "GaN", "host": "Y", "guest": "Ta", "share": 0.5, "nitrogen": 0}, "what": "one cell of amorphous TaYO₄", "formula": "Ta16Y16O64", "method": "Quenched from the melt with the learned potential PET-MAD, which also gave the vibrations, and relaxed with its cell in r²SCAN (our DFT code). The gap with vibrations is from one snapshot, so its difference from the gap at rest is noisy. A gap is at Γ. It passes over one filled level for every 20 anions, and up to as many empty ones that are spread over fewer than ten atoms. The optical permittivity is from r²SCAN in VASP.", "check_against_measurements": {"summary": "Barriers for holes were compared with 18 photoemission values from three groups, mostly of simple oxides on GaN. A change of insulator within one group's values was 0.63 eV off, against 1.03 eV for predicting no change, but among the metal oxides alone it was hardly better than predicting no change. Barriers for electrons failed the same check (1.6 eV off, no better than no change), and oxynitrides, the interface's own dipole and the other properties are unchecked.", "properties": {"barrier for holes": {"bar": "missed, with an error in a change of 0.63 eV, where 0.5 was allowed and predicting no change gives 1.03", "least_change_taken_as_resolved": "0.65 eV"}}, "failed": {"barrier for electrons": "an error in a change of 1.63 eV, against a bar of 0.50 and 1.60 for predicting no change"}}, "known_limit": "Against 12 measured cases on GaN and SiC, ten of this method's conduction edges were within about 0.8 eV, as often high as low. MgO's was about 3 eV too low, and that of an oxide of Al and Ti 1.5 eV too high. So a change in the barrier for electrons between insulators was no better than predicting none.", "caveats": ["By our own rule, a cell is partly crystallised if its cations' strongest Bragg peak is over half a perfect crystal's. Glassy ones have 0.15 to 0.4 of it, and some lie between.", "The hybrid's gaps of these glasses can miss those of real films by about 2 eV either way. Silica's is 9.9 eV against a measured 8.9 (Afanas'ev and Stesmans, 2000), and MgO's barriers on GaN are 2.3 eV for holes and 0.1 for electrons, against a measured 1.2 and 2.8 (Supardan and colleagues, 2019)."], "quench_ps": 13.8, "partly_crystallised": false, "density_g_cm3": 6.465, "optical_permittivity_zz": 3.902, "gap_ev": {"r2scan": 4.166, "hse06": 5.251, "dielectric_dependent_pbe0": 6.079, "dielectric_dependent_pbe0_with_vibrations": 5.791}, "cations": {"Ta": {"anions_around": 5.812, "median_bond_angstrom": 1.972}, "Y": {"anions_around": 6.75, "median_bond_angstrom": 2.321}}, "largest_force_left_ev_angstrom": 0.049, "structure_from_learned_potential": {"lattice_angstrom": [[11.104, 0.0, 0.0], [0.0, 11.104, 0.0], [0.0, 0.0, 11.104]], "sites_fractional": [["O", 0.779, 0.2466, 0.0283], ["O", 0.1383, 0.8736, 0.3391], ["Ta", 0.179, 0.4455, 0.9244], ["Ta", 0.1573, 0.9855, 0.7171], ["O", 0.3817, 0.7319, 0.823], ["O", 0.8896, 0.6191, 0.7101], ["O", 0.2447, 0.6061, 0.9804], ["O", 0.9096, 0.9388, 0.3545], ["Y", 0.9096, 0.5551, 0.9086], ["Ta", 0.4896, 0.1453, 0.3685], ["O", 0.2259, 0.9208, 0.8713], ["Y", 0.9572, 0.1889, 0.9532], ["O", 0.1429, 0.5718, 0.7954], ["Ta", 0.431, 0.7764, 0.1332], ["O", 0.4645, 0.6264, 0.0662], ["O", 0.4714, 0.9102, 0.5828], ["Ta", 0.4443, 0.5275, 0.5393], ["O", 0.0567, 0.6094, 0.2815], ["O", 0.7121, 0.6972, 0.5177], ["O", 0.8217, 0.7067, 0.2856], ["Y", 0.5622, 0.074, 0.641], ["O", 0.4041, 0.0088, 0.3375], ["O", 0.2618, 0.5897, 0.2169], ["Y", 0.0572, 0.0399, 0.4349], ["Y", 0.7574, 0.3056, 0.4775], ["O", 0.2171, 0.3576, 0.3018], ["Ta", 0.9714, 0.7869, 0.3341], ["O", 0.4393, 0.6894, 0.5833], ["O", 0.2626, 0.3783, 0.0703], ["O", 0.5041, 0.2054, 0.7754], ["O", 0.9925, 0.9594, 0.6157], ["O", 0.491, 0.4507, 0.6836], ["Ta", 0.9107, 0.8635, 0.9778], ["Y", 0.6641, 0.3029, 0.8525], ["Y", 0.3243, 0.8472, 0.4496], ["O", 0.0554, 0.7453, 0.9451], ["O", 0.0178, 0.7987, 0.1529], ["Ta", 0.6564, 0.2577, 0.1422], ["O", 0.4149, 0.1921, 0.5119], ["O", 0.5701, 0.1346, 0.006], ["Y", 0.7001, 0.5415, 0.677], ["Y", 0.0735, 0.6112, 0.6104], ["Ta", 0.7174, 0.6029, 0.3762], ["Y", 0.3505, 0.2929, 0.6733], ["O", 0.7684, 0.9619, 0.0247], ["O", 0.2781, 0.1053, 0.7418], ["O", 0.027, 0.3722, 0.8912], ["O", 0.5113, 0.9512, 0.8077], ["O", 0.6479, 0.7395, 0.7419], ["O", 0.7571, 0.3036, 0.2672], ["O", 0.2113, 0.9872, 0.5541], ["O", 0.041, 0.1048, 0.7781], ["O", 0.3956, 0.5035, 0.374], ["O", 0.8991, 0.8976, 0.818], ["Y", 0.8338, 0.8042, 0.6399], ["Ta", 0.1839, 0.2519, 0.172], ["O", 0.632, 0.0817, 0.2243], ["O", 0.7163, 0.4989, 0.8693], ["Y", 0.3876, 0.0824, 0.9109], ["O", 0.44, 0.9448, 0.0608], ["O", 0.0252, 0.28, 0.1319], ["O", 0.8318, 0.482, 0.3999], ["O", 0.2566, 0.7987, 0.0869], ["O", 0.912, 0.1794, 0.5392], ["O", 0.1476, 0.1182, 0.2781], ["O", 0.0058, 0.0069, 0.0297], ["O", 0.9677, 0.7387, 0.4972], ["O", 0.2454, 0.1318, 0.06], ["O", 0.0725, 0.4711, 0.4721], ["O", 0.277, 0.3464, 0.8403], ["O", 0.7278, 0.3465, 0.6629], ["O", 0.8248, 0.5003, 0.0887], ["O", 0.2875, 0.4499, 0.558], ["O", 0.5811, 0.3886, 0.0634], ["O", 0.7481, 0.9938, 0.6432], ["Ta", 0.2109, 0.74, 0.8599], ["Y", 0.933, 0.4433, 0.2229], ["O", 0.606, 0.8104, 0.1218], ["O", 0.2208, 0.6679, 0.4711], ["O", 0.0543, 0.525, 0.0607], ["Ta", 0.4974, 0.8051, 0.7203], ["O", 0.8164, 0.1722, 0.8099], ["Ta", 0.6144, 0.985, 0.0878], ["Ta", 0.8864, 0.0874, 0.6792], ["Y", 0.4247, 0.4633, 0.184], ["Ta", 0.208, 0.5205, 0.3861], ["O", 0.6098, 0.4879, 0.4851], ["O", 0.8173, 0.7211, 0.9838], ["O", 0.6354, 0.1454, 0.4603], ["O", 0.6102, 0.5673, 0.2502], ["Ta", 0.1354, 0.661, 0.1244], ["O", 0.4193, 0.7677, 0.2941], ["O", 0.1546, 0.791, 0.7032], ["Y", 0.6673, 0.6028, 0.0551], ["Y", 0.1588, 0.9641, 0.1461], ["O", 0.4858, 0.2682, 0.2477]]}, "structure_after_r2scan": {"lattice_angstrom": [[11.088, -0.104, -0.019], [-0.104, 11.007, 0.016], [-0.019, 0.016, 11.243]], "sites_fractional": [["O", 0.7797, 0.2463, 0.0311], ["O", 0.137, 0.8744, 0.3429], ["Ta", 0.1769, 0.4476, 0.9233], ["Ta", 0.1558, 0.986, 0.7163], ["O", 0.3777, 0.7322, 0.8145], ["O", 0.888, 0.6174, 0.7082], ["O", 0.243, 0.6112, 0.9778], ["O", 0.9081, 0.9355, 0.3574], ["Y", 0.9082, 0.5553, 0.9069], ["Ta", 0.4915, 0.1455, 0.3709], ["O", 0.2274, 0.9205, 0.8669], ["Y", 0.9556, 0.1878, 0.957], ["O", 0.136, 0.5732, 0.7947], ["Ta", 0.43, 0.7745, 0.1373], ["O", 0.4637, 0.6246, 0.0697], ["O", 0.4727, 0.9151, 0.582], ["Ta", 0.4452, 0.5288, 0.5374], ["O", 0.0592, 0.6068, 0.2815], ["O", 0.7122, 0.6963, 0.5146], ["O", 0.8246, 0.6987, 0.2836], ["Y", 0.5657, 0.0794, 0.6418], ["O", 0.3943, 0.0143, 0.3391], ["O", 0.2631, 0.593, 0.2145], ["Y", 0.0554, 0.0409, 0.4379], ["Y", 0.7595, 0.3025, 0.4768], ["O", 0.2326, 0.3599, 0.2962], ["Ta", 0.9717, 0.7848, 0.3354], ["O", 0.4373, 0.6924, 0.5798], ["O", 0.2591, 0.3809, 0.066], ["O", 0.5026, 0.2047, 0.7793], ["O", 0.99, 0.9614, 0.6171], ["O", 0.4927, 0.4563, 0.683], ["Ta", 0.9111, 0.8642, 0.975], ["Y", 0.6645, 0.2987, 0.8571], ["Y", 0.3247, 0.849, 0.451], ["O", 0.0569, 0.7504, 0.9476], ["O", 0.0183, 0.7971, 0.1566], ["Ta", 0.6563, 0.2577, 0.1427], ["O", 0.4242, 0.1957, 0.515], ["O", 0.5702, 0.1358, 0.0073], ["Y", 0.6978, 0.5363, 0.6774], ["Y", 0.0692, 0.6064, 0.6076], ["Ta", 0.7171, 0.5984, 0.3773], ["Y", 0.3539, 0.2939, 0.6759], ["O", 0.7709, 0.9639, 0.023], ["O", 0.2779, 0.1079, 0.7417], ["O", 0.0241, 0.3711, 0.8926], ["O", 0.5134, 0.951, 0.8053], ["O", 0.647, 0.7377, 0.7368], ["O", 0.7597, 0.3023, 0.2666], ["O", 0.2095, 0.9874, 0.5553], ["O", 0.0415, 0.1045, 0.7797], ["O", 0.3967, 0.5157, 0.373], ["O", 0.8974, 0.8968, 0.8175], ["Y", 0.8341, 0.8039, 0.6371], ["Ta", 0.1852, 0.2529, 0.1722], ["O", 0.6306, 0.0813, 0.2229], ["O", 0.7165, 0.495, 0.8673], ["Y", 0.3884, 0.0776, 0.9095], ["O", 0.4447, 0.9391, 0.0549], ["O", 0.0267, 0.2829, 0.132], ["O", 0.8333, 0.4799, 0.402], ["O", 0.2568, 0.8035, 0.0949], ["O", 0.9136, 0.1822, 0.5418], ["O", 0.1383, 0.1223, 0.2793], ["O", 0.0089, 0.006, 0.0301], ["O", 0.9681, 0.7358, 0.4967], ["O", 0.2501, 0.1311, 0.0673], ["O", 0.0757, 0.4649, 0.4691], ["O", 0.2746, 0.3556, 0.8344], ["O", 0.721, 0.3365, 0.6608], ["O", 0.823, 0.4975, 0.0847], ["O", 0.2916, 0.4456, 0.5539], ["O", 0.5794, 0.3881, 0.0653], ["O", 0.7491, 0.9952, 0.6447], ["Ta", 0.2082, 0.7399, 0.8548], ["Y", 0.9281, 0.4427, 0.2199], ["O", 0.6071, 0.8108, 0.1277], ["O", 0.2191, 0.6672, 0.4712], ["O", 0.052, 0.5274, 0.0588], ["Ta", 0.498, 0.8057, 0.716], ["O", 0.8181, 0.1725, 0.813], ["Ta", 0.6171, 0.9839, 0.0869], ["Ta", 0.8872, 0.091, 0.6815], ["Y", 0.423, 0.4613, 0.1875], ["Ta", 0.2084, 0.5225, 0.3831], ["O", 0.6094, 0.4828, 0.4839], ["O", 0.8164, 0.72, 0.9843], ["O", 0.6392, 0.1377, 0.4581], ["O", 0.6119, 0.5616, 0.2502], ["Ta", 0.135, 0.6629, 0.1238], ["O", 0.4223, 0.774, 0.2969], ["O", 0.1468, 0.7912, 0.7017], ["Y", 0.6667, 0.6006, 0.057], ["Y", 0.1569, 0.9653, 0.1539], ["O", 0.4901, 0.2707, 0.2536]]}, "run_times": ["r²SCAN and HSE06 on the channel's crystal in our DFT code (4 atoms): 11 s on 16 vCPUs (Intel Xeon).", "melt, quench and vibrations of the glass with PET-MAD, 6 runs (96 atoms): 1,339 to 1,531 s each on 4 vCPUs (AMD EPYC).", "r²SCAN relaxation of the glass in our DFT code, 6 runs (96 atoms): 94 to 526 s each on 16 vCPUs (AMD EPYC, Intel Xeon).", "levels of the glass in our DFT code, once with HSE06 and twice with dielectric-dependent PBE0, 6 runs (96 atoms): 187 to 313 s each on 16 vCPUs (AMD EPYC, Intel Xeon).", "melt and quench of the insulator on the channel with PET-MAD, 10 runs (279 atoms): 1,312 to 1,697 s each on 16 vCPUs (AMD EPYC).", "r²SCAN relaxation of the stack in our DFT code, 10 runs (369 atoms): 405 to 625 s each on 16 vCPUs (AMD EPYC)."]}